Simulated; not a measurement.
{"formula": "SrPt2", "space_group": "Fd-3m", "property": "phonon-limited electrical resistivity", "method": {"name": "Harmonic phonons and their coupling to the electrons by linear response in PBEsol, with spin–orbit coupling, and then the Boltzmann equation, whose result our own script scales to the converged plasma energy", "program": "dft", "known_error": "In our tests on 16 heavy metals it gave 0.6 to 1.3 times the measured resistivities, and typically 0.85 times."}, "notes": ["The mesh of phonons stands for a supercell 13 Å wide. The electrons' smearing of 0.4 eV, with which the phonons were calculated, can hide a weak charge-density wave. For the sums over the Fermi surface, the phonons and their coupling were interpolated onto a much denser mesh.", "The wire is a square one along an edge of the cubic cell, whose walls scatter every electron diffusely. Wires in other directions may differ: in our two tests on cubic metals, they gave up to 7% more in NiAl, and about twice as much in ReO₃.", "In our tests on 19 superconductors, which were without spin–orbit coupling, λ in PBEsol missed the value inferred from experiment by a factor of 1.4 on average.", "It's in PBEsol since we don't run r²SCAN's linear response with spin–orbit coupling."], "caution": "Some of these results are doubtful; see the notes after them.", "structure": {"origin_choice": 2, "cell": {"a": 7.821}, "sites": [["Sr", "8a", 0.125, 0.125, 0.125], ["Pt", "16d", 0.5, 0.5, 0.5]], "relaxed_in": "r²SCAN", "starting_structure": "a calculated one from the Materials Project"}, "values": {"resistivity_300K_microohm_cm": 31, "resistivity_rise_300K_percent_per_K": 0.35, "resistivity_77K_microohm_cm": 6.3, "resistivity_of_8nm_wire_along_best_of_three_axes_300K_microohm_cm": 52, "current_weighted_mean_free_path_300K_nm": 5.6, "drude_lifetime_300K_fs": 9.7, "electronic_thermal_conductivity_by_wiedemann_franz_300K_W_per_m_K": 24, "plasma_energy_eV": 4.0, "root_mean_square_fermi_speed_1e6_m_per_s": 0.4, "states_of_both_spins_at_fermi_level_per_eV_per_atom": 0.77, "electron_phonon_coupling_lambda": 0.45, "transport_electron_phonon_coupling": 0.43, "phonon_energy_below_which_half_of_the_transport_coupling_lies_meV": 11, "phonon_energy_below_which_half_of_the_resistivity_at_77K_lies_meV": 11}, "ground_state": {"method": "r²SCAN", "program": "dft", "energy_above_hull_meV_per_atom": 0, "magnetic_order": "none"}, "notes_on_the_results": {"notes": ["The values aren't for the structure given, but for the one to which it relaxes again in PBEsol without spin–orbit coupling, where its volume is 2.5% smaller.", "The density of states is averaged over much less than 0.1 eV, and a mean over that range differs from it.", "In μΩ cm, the resistivity is 1207 times the transport coupling, λ_tr, over the square of the plasma energy in eV, times 0.98 for how fully 300 K excites the phonons, and times 0.98 for the rest: the current favours the states that scatter least, and the bands change within kT of the Fermi level. The rise with temperature and the value at 77 K are by Ziman's formula, which at 77 K lay 10 to 80% above the full Boltzmann equation in our tests.", "The mean free path isn't scaled to the converged plasma energy, and its convergence with the mesh for the Fermi surface wasn't checked. With an eighth of the points on the mesh for the Fermi surface, the resistivity comes out within 1%, and the wire's differs by under 1%. The full mesh's density of states is within 3% of the converged one. The phonons' own mesh wasn't refined. At q = (0.5, 0.5, 0.5) in the reciprocal axes of the cell that is given, where a distortion would double the primitive cell, the phonons are merely interpolated, so an instability there could be missed."]}, "run_times": {"this_property": ["PBEsol single point, 2 runs (6 atoms): 4 s (4×4×4 k-mesh) and 6 s (9×9×9 k-mesh) on 4 vCPUs (AMD EPYC).", "PBEsol relaxation (6 atoms, 7×7×7 k-mesh, 5 steps): 6 s on 4 vCPUs (AMD EPYC).", "PBEsol+SOC DFPT electron–phonon coupling with its ground state, Boltzmann resistivity and Eliashberg equations (6 atoms, 432 k-points, 16-point q-mesh, 8,192-point fine k- and q-mesh): 25 min on 60 vCPUs (Intel Xeon).", "Together these used 25 vCPU-hours."]}}